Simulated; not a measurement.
{"title": "The residual resistivity of Ru (hcp) with Al on sites of Ru, 6.2 for each 100 of all its sites", "composition, at.%": {"Ru": 93.8, "Al": 6.2}, "the perfect crystal": "Ru (hcp), P6_3/mmc (194)", "series": ["The residual resistivity of Ru (hcp) with Al on sites of Ru", "The residual resistivity of Ru (hcp) with defects, about 6 for each 100 of all the crystal's sites", "The residual resistivity of metals with Al on sites of the host, about 6 for each 100 of all the crystal's sites"], "method": "The Kubo–Greenwood formula, summed by our own script on the levels and velocities of plane-wave PAW DFT in VASP 6.6.1, in r²SCAN, PBEsol and LDA, all on structures that PBEsol relaxed at 400 eV on 2×2×2 k-points. Each method has one self-consistent run on each cell, on 8 other inequivalent k-points, at 400 eV, with a Gaussian smearing of 0.1 eV and the PBE PAW datasets Al and Ru. The runs have no spin, and no moments were tried. A periodic cell conducts perfectly by itself, so each one's conductivity, as a mean over directions, was summed with an added scattering rate η of 0.1 to 0.5 eV (a Lorentzian's half width), and fitted to 1/(ρ + aη) + cη. The result is the cells' mean ρ, and the extrapolation is our own. The atoms are at rest, so it leaves out phonons, as well as grain boundaries, surfaces, spin–orbit coupling and localisation beyond the cell.", "structures found by": "Three supercells of different shapes each had 192 Ru sites. In each, 12 random Ru atoms were replaced by Al. Each cell was shaken and relaxed on the learned potential PET-MAD, and PBEsol then relaxed its atoms and its cell. The disorder is frozen in, and wasn't annealed. We didn't calculate whether the crystal would hold so much, or would hold it in this form, so a real film may instead have other defects, clusters or a second phase.", "our tests": "We compared about 680 of our results with about 3 defects for each 100 sites, in PBEsol, with the dilute limit by another method and program, which they needn't match exactly. In hosts with ample carriers, about 530 defects with no spin gave a median of 0.99 times that limit, with four fifths between 0.78 and 1.22 times, and all between 0.3 and 2.5. Another 70 weak scatterers, whose limit is under 5 µΩ·cm, gave 0.8 to 2.3 times, and 34 that were run with spin 0.2 to 1.9. In semimetals and other hosts with few carriers, 46 gave 0.1 to 3.3 times. That leaves out the cases that we call unresolved and ten whose guests lay in another place, and no larger amount was compared. The functionals share these errors, so their spread is no bound on them.", "lab check": "This method narrowly passed its lab check on crystals. r²SCAN (or PBEsol, for three with moments) was off by a factor of 1.32 on average, where our limit for passing is 1.35, against the measured residual resistivities of 21 crystals with 2 to 26% of vacancies or solutes. It gave 0.6 to 1.3 times the measured value, but 3.5 times for one nitride whose perfect crystal is unstable. It put in the right order all ten pairs that differ only in amount, and whose measured values differ by over 20%. None had interstitials or exchanged atoms, and none was of NiAl, TiN, Ru, Mo, Rh or Ir.", "results": {"r²SCAN": {"the residual resistivity, in µΩ·cm": 42.8, "the same from each cell alone, µΩ·cm": [43.6, 41.7, 43.0], "the same from η of 0.2 to 0.6 eV, µΩ·cm": 43.6, "the same for the perfect crystal, which should give zero, µΩ·cm": 0.3, "states at the Fermi level, per eV and atom": 0.78, "the perfect crystal's states there": 0.83}, "PBEsol": {"the residual resistivity, in µΩ·cm": 43.0, "the same from each cell alone, µΩ·cm": [44.0, 42.0, 43.0], "the same from η of 0.2 to 0.6 eV, µΩ·cm": 43.8, "the same for the perfect crystal, which should give zero, µΩ·cm": 0.3, "states at the Fermi level, per eV and atom": 0.81, "the perfect crystal's states there": 0.85}, "LDA": {"the residual resistivity, in µΩ·cm": 42.3, "the same from each cell alone, µΩ·cm": [43.1, 41.3, 42.4], "the same from η of 0.2 to 0.6 eV, µΩ·cm": 43.0, "the same for the perfect crystal, which should give zero, µΩ·cm": 0.3, "states at the Fermi level, per eV and atom": 0.81, "the perfect crystal's states there": 0.86}}, "the methods' range, as % of their mean": 2, "the resistivity over the number of defects for each 100 of all the sites, µΩ·cm": {"r²SCAN": 6.8, "PBEsol": 6.9, "LDA": 6.8}, "each element's rough share of the states at the Fermi level within the atoms' spheres, in r²SCAN, %": {"Ru": 100, "Al": 0}, "the relaxed cells, in PBEsol": {"density, g/cm³": 12.0, "the perfect crystal's density, g/cm³": 12.7, "swelling over the perfect crystal with as many sites, % by volume (unsure by 0.5 points or more)": 0.4, "the largest principal strain of any cell against the perfect crystal, at equal volumes, % (unsure by up to 2 points)": 0.3, "rms move of the atoms from their sites, Å": 0.03, "shortest and typical distance from an atom of the first element to the nearest of the second, Å": {"Al–Al": [2.71, 3.57], "Al–Ru": [2.6, 2.63], "Ru–Ru": [2.56, 2.6]}}, "the first cell": {"vectors, Å": [[5.374, -9.3, -8.507], [10.744, -0.01, 8.515], [-5.365, -9.304, 8.517]], "atoms, Å": [["Al", 0.01, -12.42, 5.34], ["Al", 5.37, -12.44, 1.11], ["Al", 5.37, -10.85, -1.1], ["Al", 4.04, -10.09, 9.57], ["Al", 5.36, -6.17, -1.06], ["Al", 9.42, -10.1, 1.12], ["Al", 9.42, -8.5, -1.1], ["Al", 2.7, -15.48, -1.07], ["Al", 6.71, -3.88, 3.2], ["Al", 1.34, -8.57, -1.06], ["Al", 10.73, -6.18, 7.45], ["Al", -1.34, -3.88, 3.19], ["Ru", 1.36, -14.72, 1.09], ["Ru", 2.7, -15.5, 3.17], ["Ru", 0.01, -12.41, 1.1], ["Ru", 1.35, -13.17, 3.18], ["Ru", 1.36, -13.17, 7.5], ["Ru", -1.36, -10.07, 5.31], ["Ru", 0.0, -10.84, 7.48], ["Ru", -2.67, -7.77, 5.29], ["Ru", -1.32, -8.54, 7.47], ["Ru", 2.69, -17.05, 1.1], ["Ru", 4.04, -17.84, 3.23], ["Ru", 4.03, -14.74, 5.35], ["Ru", 5.37, -15.48, 7.45], ["Ru", 2.67, -12.39, 1.06], ["Ru", 4.03, -13.19, 3.25], ["Ru", 2.7, -12.4, 5.32], ["Ru", 4.04, -13.18, 7.46], ["Ru", 1.36, -10.08, 1.11], ["Ru", 2.7, -10.86, 3.21], ["Ru", 1.36, -10.07, 5.32], ["Ru", 2.68, -10.87, 7.41], ["Ru", 1.33, -10.08, 9.6], ["Ru", 2.69, -10.84, 11.73], ["Ru", 0.0, -7.75, 1.13], ["Ru", 1.35, -8.52, 3.19], ["Ru", 0.0, -7.75, 5.34], ["Ru", 1.35, -8.54, 7.44], ["Ru", 0.01, -7.75, 9.58], ["Ru", 1.36, -8.54, 11.7], ["Ru", -1.32, -5.43, 5.32], ["Ru", 0.03, -6.21, 7.45], ["Ru", 4.04, -14.76, 1.1], ["Ru", 5.38, -15.5, 3.2], ["Ru", 2.69, -12.4, -3.16], ["Ru", 4.03, -13.15, -1.08], ["Ru", 6.73, -14.74, 5.34], ["Ru", 8.07, -15.51, 7.45], ["Ru", 6.73, -13.19, 3.24], ["Ru", 5.37, -12.41, 5.31], ["Ru", 6.72, -13.19, 7.45], ["Ru", 5.39, -12.43, 9.58], ["Ru", 6.71, -13.18, 11.71], ["Ru", 4.02, -10.07, -3.24], ["Ru", 4.03, -10.08, 1.11], ["Ru", 5.38, -10.86, 3.23], ["Ru", 4.03, -10.08, 5.36], ["Ru", 5.38, -10.86, 7.43], ["Ru", 5.38, -10.87, 11.74], ["Ru", 2.68, -7.74, -3.22], ["Ru", 4.05, -8.52, -1.07], ["Ru", 2.7, -7.77, 1.09], ["Ru", 4.04, -8.53, 3.22], ["Ru", 2.68, -7.76, 5.31], ["Ru", 4.04, -8.52, 7.43], ["Ru", 2.67, -7.73, 9.58], ["Ru", 4.03, -8.55, 11.74], ["Ru", 8.06, -17.06, 5.33], ["Ru", 9.4, -17.83, 7.45], ["Ru", 1.35, -5.43, 1.09], ["Ru", 2.69, -6.2, 3.22], ["Ru", 1.35, -5.43, 5.31], ["Ru", 2.67, -6.2, 7.44], ["Ru", 6.75, -14.76, 1.07], ["Ru", 8.06, -15.51, 3.21], ["Ru", 0.01, -3.1, 1.04], ["Ru", 1.38, -3.88, 3.19], ["Ru", 5.4, -12.41, -3.2], ["Ru", 6.73, -13.17, -1.07], ["Ru", 9.41, -14.74, 9.57], ["Ru", 0.01, -15.51, 3.22], ["Ru", 8.07, -12.41, 5.35], ["Ru", 9.42, -13.18, 7.45], ["Ru", 8.05, -12.41, 9.59], ["Ru", -1.34, -13.18, 3.16], ["Ru", 6.71, -10.09, 1.08], ["Ru", 8.06, -10.87, 3.24], ["Ru", 6.73, -10.07, 5.34], ["Ru", 8.08, -10.85, 7.46], ["Ru", 6.74, -10.08, 9.6], ["Ru", 8.07, -10.86, 11.72], ["Ru", 6.73, -10.08, 13.84], ["Ru", -2.68, -10.88, 7.44], ["Ru", 5.38, -7.76, -3.23], ["Ru", 6.69, -8.51, -1.06], ["Ru", 5.37, -7.77, 1.11], ["Ru", 6.73, -8.54, 3.22], ["Ru", 5.38, -7.75, 5.31], ["Ru", 6.73, -8.53, 7.45], ["Ru", 5.4, -7.75, 9.6], ["Ru", 6.73, -8.53, 11.7], ["Ru", 5.38, -7.76, 13.85], ["Ru", -4.04, -8.53, 7.44], ["Ru", 4.02, -5.45, -3.24], ["Ru", 4.03, -5.43, 1.11], ["Ru", 5.36, -6.21, 3.18], ["Ru", 4.04, -5.43, 5.34], ["Ru", 5.39, -6.21, 7.45], ["Ru", 4.03, -5.44, 9.56], ["Ru", 5.37, -6.22, 11.71], ["Ru", 9.41, -14.74, 5.33], ["Ru", 10.73, -15.52, 7.47], ["Ru", -2.7, -12.4, 5.32], ["Ru", 4.0, -3.87, -1.03], ["Ru", 2.68, -3.1, 1.08], ["Ru", 4.0, -3.88, 3.21], ["Ru", 2.69, -3.09, 5.34], ["Ru", 4.03, -3.87, 7.46], ["Ru", 8.08, -12.42, 1.08], ["Ru", 9.42, -13.18, 3.2], ["Ru", 1.34, -0.77, 1.06], ["Ru", 2.69, -1.55, 3.16], ["Ru", 6.73, -10.06, -3.23], ["Ru", 8.06, -10.84, -1.07], ["Ru", 0.01, -17.05, 1.07], ["Ru", 6.71, -8.54, -5.34], ["Ru", 10.75, -12.42, 5.35], ["Ru", 1.34, -13.16, -1.06], ["Ru", 10.75, -10.88, 3.23], ["Ru", 9.41, -10.08, 5.31], ["Ru", 10.75, -10.89, 7.46], ["Ru", 9.39, -10.09, 9.57], ["Ru", 0.01, -10.86, 3.19], ["Ru", 8.04, -7.73, -3.24], ["Ru", 8.05, -7.78, 1.09], ["Ru", 9.39, -8.53, 3.23], ["Ru", 8.06, -7.75, 5.33], ["Ru", 9.39, -8.54, 7.45], ["Ru", 8.07, -7.76, 9.58], ["Ru", -1.34, -8.53, 3.2], ["Ru", 1.36, -14.76, 5.29], ["Ru", 8.06, -6.21, -1.07], ["Ru", 6.74, -5.44, 1.07], ["Ru", 8.08, -6.22, 3.2], ["Ru", 6.72, -5.43, 5.36], ["Ru", 8.04, -6.21, 7.48], ["Ru", 6.71, -5.43, 9.59], ["Ru", 8.05, -6.22, 11.74], ["Ru", 12.09, -14.74, 5.3], ["Ru", 5.37, -3.1, 1.02], ["Ru", 5.37, -3.1, 5.34], ["Ru", 6.71, -3.87, 7.42], ["Ru", 10.74, -12.43, 1.07], ["Ru", 12.08, -13.19, 3.19], ["Ru", -1.33, -10.08, 9.59], ["Ru", 5.37, -1.54, 3.19], ["Ru", 9.41, -10.08, -3.21], ["Ru", 10.74, -10.85, -1.07], ["Ru", 12.11, -10.09, 5.29], ["Ru", 2.71, -10.85, -1.04], ["Ru", 10.76, -7.76, 1.09], ["Ru", 12.1, -8.55, 3.21], ["Ru", 10.75, -7.75, 5.29], ["Ru", 9.4, -5.45, 1.07], ["Ru", 10.74, -6.21, 3.21], ["Ru", 9.4, -5.42, 5.28], ["Ru", 9.39, -5.43, 9.58], ["Ru", 0.02, -6.21, 3.2], ["Ru", 2.7, -12.43, 9.58], ["Ru", 9.42, -3.89, 3.19], ["Ru", 8.07, -3.11, 5.36], ["Ru", 9.4, -3.86, 7.47], ["Ru", 8.05, -3.1, 9.55], ["Ru", 6.71, -0.78, 5.33], ["Ru", 8.06, -1.56, 7.44], ["Ru", 12.12, -10.08, 1.06], ["Ru", 13.43, -10.85, 3.19], ["Ru", 5.39, -17.05, 5.28], ["Ru", 12.11, -8.54, -1.06], ["Ru", 13.43, -7.76, 1.08], ["Ru", 4.03, -8.52, -5.34], ["Ru", 6.71, -14.74, 9.59], ["Ru", 13.43, -6.21, 3.17], ["Ru", 12.09, -5.43, 5.3], ["Ru", 2.7, -6.23, -1.05], ["Ru", 10.75, -3.12, 5.33], ["Ru", 1.35, -3.86, -1.06], ["Ru", 4.03, -10.09, 13.82], ["Ru", 10.76, -1.53, 7.46], ["Ru", 14.76, -10.09, 1.07], ["Ru", 5.38, -10.83, -5.3]]}, "run_times": ["relaxations with the learned potential PET-MAD, and not DFT, 4 runs (192 atoms): 33 to 36 s each on 4 vCPUs (AMD EPYC).", "PBEsol relaxation, in VASP, 4 runs (192 atoms): 1,174 to 3,111 s each on 32 vCPUs (AMD EPYC).", "r²SCAN single point with optical matrix elements, in VASP, 6 runs (192 atoms): 1,785 to 5,772 s each on 32 vCPUs (AMD EPYC, Intel Xeon).", "PBEsol single point with optical matrix elements, in VASP, 6 runs (192 atoms): 1,512 to 3,754 s each on 32 vCPUs (AMD EPYC, Intel Xeon).", "LDA single point with optical matrix elements, in VASP, 6 runs (192 atoms): 1,938 to 3,692 s each on 32 vCPUs (AMD EPYC)."]}